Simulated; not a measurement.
{"formula": "ScCu6In6", "space_group": "Immm", "property": "optical response and colour of a metal", "method": {"name": "r²SCAN", "program": "dft", "known_error": "In our tests on 21 metals, its reflectance near 633 nm missed the measured one by 4 percentage points in the median, but by 19 to 28 in copper, TiN and AuAl₂, and in an earlier test by 38 in VN."}, "notes": ["The spectrum is that of independent particles, without local fields or spin–orbit coupling. The free electrons' damping isn't calculated, but taken as 0.1 eV. The transitions between bands are smeared by 0.1 eV, and their lifetimes, which would smooth peaks and dips, are left out.", "A reflectance is a flat surface's at normal incidence, and the colour is that of its mirror reflection in daylight. They and ε are means over polarisations. The film is free-standing and has that mean ε, and the sunlight is AM1.5G. The sphere is far smaller than the wavelength, and a value for a range is a mean over photon energy. The dip is the lowest clear local minimum from 390 to 750 nm, and its place is only rough.", "r²SCAN puts the filled d bands of Cu too high, so any transitions from them begin too low, in a true metal by some tenths of an eV.", "The lowest plasmon is taken as the first energy at which ε₁ rises through zero with an ε₂ under 2, or under 5 if that zero is sharp. The strongest peak of energy loss can lie far higher. Over 8 eV ε₁ often grazes zero, so the plasmon can be many eV wide, and another zero could have counted. Its energy hasn't been tested against measurement."], "values": {"unscreened_plasma_energy_of_free_electrons_eV": 5.15, "least_unscreened_plasma_energy_over_polarisations_eV": 4.91, "polarisation_of_plasmon_and_onset": "along a", "lowest_plasmon_eV": 12.26, "interband_onset_eV": null, "reflectance_percent": {"450 nm": 67, "550 nm": 61, "633 nm": 58, "650 nm": 58}, "permittivity_at_633_nm": {"ε1": 1.4, "ε2": 27}, "dip_in_reflectance": {"wavelength_nm": 650, "reflectance_percent": 58}, "interband_ε2": {"0.5 eV": 75, "0.75 eV": 52, "1 eV": 39, "1.25 eV": 30, "1.5 eV": 26, "2 eV": 27, "3 eV": 16, "5 eV": 5.7}, "colour_CIELAB": {"L*": 83, "a*": -1, "b*": -5, "C*": 5}, "sunlight_absorbed_by_an_opaque_piece_percent": 34, "daylight_through_a_10_nm_film_percent": 14, "width_of_hyperbolic_range_eV": 0.0, "absorption_of_a_small_sphere_in_water_um2_per_um3": {"400 to 700 nm": 10, "700 to 1350 nm": 4.6}, "mean_interband_ε2_from_800_to_2500_nm": 42}, "structure": {"cell": {"a": 5.383, "b": 9.034, "c": 9.1}, "sites": [["Sc", "2a", 0, 0, 0], ["Cu", "4h", 0, 0.2582, 0.5], ["Cu", "8k", 0.25, 0.25, 0.25], ["In", "4g", 0, 0.3343, 0], ["In", "4i", 0, 0, 0.3375], ["In", "4j", 0.5, 0, 0.174]], "relaxed_in": "r²SCAN", "starting_structure": "a calculated one from the Alexandria database"}, "ground_state": {"method": "r²SCAN", "program": "dft", "energy_above_hull_meV_per_atom": 24, "magnetic_order": "none"}, "notes_on_the_results": {"notes": ["The free electrons' plasma energy is 5.15 eV (5.6 along a, 4.9 along b and 5.0 along c). The plasmon is given for light polarised along a, where the crystal conducts best. With the transitions between bands, the lowest plasmon lies at 12.26 eV, where that polarisation's ε₁ rises through zero and ε₂, with the free electrons' part, is 0.63.", "For light polarised along a, the ε₂ of the transitions between bands is already over 1 at 0.3 eV, the lowest energy that is looked at, so no onset is given. A clear window, in which it stays under 1 just above the plasmon, is looked for only where the plasmon lies under 5 eV.", "At 633 nm, by axis, ε is −2.3 + 25i along a, 9.3 + 32i along b and −2.7 + 24i along c.", "The absorption of a small sphere of it in water has no strong, clear peak between 0.5 and 5 eV, but rises to 86 μm² per μm³ by 5 eV. The sphere's plasmon needs ε₁ near −3.5 and a small ε₂.", "From 1.25 eV to 2.18 eV, ε₁ is negative for one polarisation and positive for another. But to count as hyperbolic it has to be larger in size than ε₂ in both, and no such range is 0.05 eV wide. Within that stretch it comes nearest at 1.68 eV, where ε is −4.4 + 24i along a, 6.8 + 27i along b and −6.3 + 25i along c."]}, "run_times": {"this_property": ["r²SCAN single point with independent-particle optics (13 atoms, 256 k-points, 128-point k-mesh for the optics, 175 bands, k·p interpolation between the k-points): 2.5 min on 4 vCPUs (AMD EPYC)."]}}